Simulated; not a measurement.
{"formula": "RbB3O5", "space_group": "P2_12_12_1", "property": "spin–orbit splittings at the band edges", "method": {"name": "r²SCAN with spin–orbit coupling", "program": "dft", "known_error": "In our tests on 11 semiconductors with no atom heavier than tellurium, r²SCAN's split-off energies were typically 5% under the measured ones (in Carrier and Wei, arXiv:cond-mat/0403409), while its gaps are usually too narrow, and its spin splittings have had only one test against measurement (Sakano et al., arXiv:1205.3005)."}, "notes": ["The bands, and so the gap, were made self-consistent with spin–orbit coupling, with no atom moved.", "Coordinates of k are in the reciprocal axes of the conventional cell.", "The remaining notes are on the crystal's structure and ground state.", "The gap in r²SCAN is typically 20 to 30% too narrow, by our tests."], "values": {"r²SCAN_gap_without_the_coupling_eV": 6.24, "r²SCAN_gap_with_the_coupling_eV": 6.23, "valence_top_at": "near k = (0, 0.17, 0)", "conduction_bottom_at": "Γ", "valence_spin_splitting_meV": 6, "conduction_spin_splitting_meV": 0, "conduction_spin_splitting_coefficient_α_eV_Å": "under 0.05"}, "structure": {"cell": {"a": 5.387, "b": 8.212, "c": 10.167}, "sites": [["Rb", "4a", 0.005, 0.2047, 0.133], ["B", "4a", 0.0396, 0.9421, 0.8144], ["B", "4a", 0.0943, 0.1554, 0.6486], ["B", "4a", 0.2037, 0.6139, 0.0361], ["O", "4a", 0.0579, 0.5523, 0.9394], ["O", "4a", 0.0619, 0.7811, 0.79], ["O", "4a", 0.1408, 0.4993, 0.5989], ["O", "4a", 0.1975, 0.771, 0.0775], ["O", "4a", 0.1946, 0.0491, 0.752]], "relaxed_in": "r²SCAN", "starting_structure": "a calculated one from the Materials Project"}, "ground_state": {"method": "r²SCAN", "program": "dft", "energy_above_hull_meV_per_atom": 0, "magnetic_order": "none"}, "notes_on_the_results": {"notes": ["Without the coupling, neither edge is a threefold level that lies clear of the other bands, so no split-off energy is given.", "Spins at the valence edge: the band's two branches lie 5.5 meV apart. The edge lies 0.128 Å⁻¹ from Γ, where time reversal makes them meet, and 6.9 meV higher than the band there. That is more than the splitting, so the edge has been moved by something else, and no linear coefficient describes it.", "Spins at the conduction edge: the band's two branches lie within 1 meV of each other. Near Γ they have no splitting that is linear in k, or one with a coefficient under 0.05 eV Å."]}, "run_times": {"this_property": ["r²SCAN+SOC single point with band energies (36 atoms, 24 k-points, with a search for the band edges over many further k-points): 1.9 min on 16 vCPUs (AMD EPYC)."]}}